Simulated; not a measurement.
{"material": "amorphous SiO₂/largely crystalline HfO₂ with an oxide layer of V, at 10.9×10¹⁴ cations/cm²", "family": "thinner and thicker dipole layers between amorphous silica and largely crystalline hafnia", "design": {"dopant": "V", "codopant": null, "share": 50, "cations": 12}, "added_cations_1e14_per_cm2": {"V": 10.88}, "method": "Learned potentials made this structure. NEP89 quenched the two films, and PET-MAD relaxed them, and then, with every mass set to 25 u, melted the middle of the stack at 5000 K, held it at 3200 K for 4.5 ps, cooled it to 1400 K in 9 ps and then to 100 K, and relaxed it. r²SCAN at 500 eV (PAW, Γ point, dipole correction) then relaxed it for up to 12 steps, towards 0.12 eV/Å. Atoms tagged 0 stayed where the potentials put them, and those tagged 2 moved as one body. The undoped stacks' and crystalline oxides' values were calculated beforehand in the DFT code, with the same PAW files. A threshold shift is the vacuum step of a blank, which is the same stack with a layer of HfO₂, less this stack's. Each film's order is measured by the strongest Bragg peak of its outermost 12 cations, which is 1 in a perfect crystal. With only that many atoms, even a glass has a sizeable peak by chance. They are mostly atoms that are held during the melt, so either film can be less ordered nearer the layer. A cell counts only if a chain of bonds to oxygen joins the silica to the hafnia. By our own rule, a bond is within 1.25 times the sum of two covalent radii, or 3.1 Å for Ag, Cd, Hg, Tl, Pb, Bi and Po. This test wasn't applied to the blank's cells, or to those of the check against measurements. The blank's layer has as many cations as this one. What HSE06 adds to the blank is taken from a blank with eight.", "check_against_measurements": "At this dose the method failed its check. With La, Al and Y, mean shifts from the blank were 0.37 V off, where predicting no shift gives 0.29, though the three came out in the measured order. From the stack with no layer, which wasn't the check's zero, they were 0.20 V off. The measured values were interpolated or scaled from other doses, and the other elements and quantities are unchecked at this one. No measured shift was compared for V.", "limits": "There is no silicon channel, gate metal or fixed charge, and the layer was put at the interface by hand. The potentials have no explicit long-range electrostatics. PET-MAD's energies favour large dipoles more than r²SCAN's do, so it probably exaggerates differences between layers. The slab's free faces can set its gap. The melt's height is fixed by an assumed volume for each oxide, which the added thickness mostly repeats.", "zero_of_the_shifts": "The blank only adds HfO₂ to HfO₂, which should shift nothing, yet its vacuum step lies 0.41 ± 0.05 V from that of the stack with no layer, for an unknown cause. So the zero of these shifts is unsure by about that much, and those from the blank were mostly more negative than the measured ones.", "threshold_shift_of_all_cells_V": {"mean": -0.652, "standard_error": 0.079, "cells": 111, "mean_from_the_stack_with_no_layer": -0.259}, "r2SCAN": {"vacuum_step_hafnia_less_silica_eV": -0.938, "slab_gap_eV": 1.565, "highest_filled_state_shares": {"O": 0.94, "Si": 0.0, "Hf": 0.05, "V": 0.01}, "lowest_empty_state_shares": {"O": 0.25, "Si": 0.01, "Hf": 0.02, "V": 0.73}, "threshold_shift_V": -0.409, "largest_force_left_eV_per_angstrom": 0.072, "dopants": {"V": {"effective_coordination_number": 3.66, "oxygen_bond_angstrom": 1.714, "share_of_its_oxygens_on_Si": 0.26, "share_of_its_oxygens_on_Hf": 0.45}}, "strongest_Bragg_peak_of_the_outermost": {"Hf": 1.0, "Si": 0.46}, "fewest_bonds_to_cut_to_part_the_films": 5, "Si_O_Si_bridges": 42, "oxygens_on_one_Si": 12, "O_O_bonds": 0}, "HSE06_on_that_structure": {"vacuum_step_hafnia_less_silica_eV": -1.01, "slab_gap_eV": 2.728}, "structure_from_the_learned_potentials": {"cell_angstrom": [10.5, 10.5, 32.0], "elements": "O Si Si Si O O O Si O O O O O O O Si O O Si Si O O Si O O Si O O Si O Si O Si O Si O O O Si O O O O O Si Si O O O Si O O O O Si O O Si O O O O O Si O Si O Si Si Si O O O O Hf O O O Hf Hf O Hf O Hf Hf O O Hf O O O O Hf O O O O Hf Hf O O O Hf O O Hf O O O O Hf O Hf Hf O O Hf Hf Hf O O O O O O O O O Hf O O Hf Hf Hf Hf O O O O Hf O O O O O O V O O O O V O V O O V O V V O O O O O V O O V V O O V O O O O O O O V V O O O O", "tags": "000101011001010100111011011100010111100000010000100101010111101011000101121212111112222212121112122222221121222112121211212212111121221211222111111111111111111111111111111111111111111111", "positions_angstrom": [[7.743, 0.365, 5.765], [9.655, 6.299, 8.384], [7.18, 1.645, 6.64], [8.474, 6.055, 11.166], [1.966, 5.513, 5.967], [2.892, 3.951, 9.935], [10.245, 7.582, 7.599], [1.861, 9.312, 10.561], [3.053, 8.735, 11.468], [6.762, 8.245, 5.57], [7.498, 1.3, 8.218], [1.481, 0.327, 11.08], [8.402, 5.485, 7.733], [7.494, 1.379, 12.218], [0.429, 5.288, 8.305], [6.28, 0.531, 16.082], [3.124, 0.401, 6.991], [3.268, 7.054, 7.729], [10.0, 8.374, 12.299], [2.897, 4.369, 11.48], [6.893, 5.703, 11.172], [9.973, 4.476, 6.013], [5.353, 6.233, 11.311], [0.106, 3.365, 13.248], [5.882, 6.712, 7.558], [0.172, 4.034, 11.744], [9.036, 9.691, 12.338], [7.257, 10.076, 10.322], [1.796, 0.036, 7.861], [5.55, 1.588, 6.441], [4.544, 6.226, 8.316], [0.514, 8.449, 11.008], [3.195, 3.532, 8.408], [9.055, 6.707, 9.804], [8.51, 9.332, 16.867], [3.697, 7.336, 22.535], [5.885, 4.572, 15.416], [1.057, 1.199, 8.756], [6.973, 10.341, 8.767], [4.412, 6.795, 5.431], [4.245, 4.676, 7.934], [9.366, 8.758, 5.579], [4.045, 2.17, 8.516], [8.076, 3.202, 13.992], [7.913, 9.271, 6.16], [8.308, 4.665, 6.336], [7.144, 5.593, 5.532], [2.264, 9.379, 8.907], [1.003, 4.245, 15.264], [2.872, 6.86, 6.152], [5.365, 10.351, 8.409], [4.75, 6.566, 9.856], [7.734, 9.245, 7.808], [0.321, 8.2, 13.712], [6.051, 6.814, 5.946], [0.536, 2.862, 10.712], [7.751, 3.126, 6.31], [8.307, 0.258, 11.366], [7.317, 10.364, 17.132], [5.961, 6.216, 20.553], [8.972, 7.111, 12.28], [1.903, 3.441, 7.396], [9.241, 4.651, 11.405], [0.908, 4.65, 6.873], [1.426, 5.098, 11.723], [7.094, 1.936, 13.678], [0.64, 10.018, 6.89], [0.274, 8.526, 6.399], [4.538, 0.976, 7.559], [0.5, 1.328, 10.263], [1.712, 7.989, 5.761], [9.452, 0.897, 10.423], [6.226, 7.654, 22.88], [2.174, 5.74, 24.748], [6.644, 2.21, 22.004], [10.147, 2.245, 24.541], [1.358, 4.994, 17.773], [2.174, 9.241, 24.751], [3.612, 2.031, 22.753], [10.426, 5.795, 22.368], [10.211, 7.979, 20.156], [4.556, 9.113, 22.505], [9.101, 6.078, 18.519], [3.64, 9.24, 26.148], [6.304, 0.497, 25.046], [7.42, 2.248, 24.749], [4.892, 5.746, 24.564], [6.304, 7.494, 25.046], [9.66, 2.418, 15.838], [4.935, 0.494, 26.521], [0.158, 2.959, 20.211], [7.75, 3.997, 26.565], [7.41, 7.32, 21.377], [0.852, 5.534, 20.554], [1.776, 9.531, 20.761], [7.417, 9.246, 24.751], [3.347, 0.096, 22.844], [3.64, 2.239, 26.148], [8.897, 2.245, 26.129], [10.189, 7.495, 26.496], [7.749, 0.498, 26.564], [10.145, 5.744, 24.541], [3.639, 5.74, 26.146], [4.892, 9.245, 24.565], [0.823, 7.5, 22.88], [4.948, 5.771, 18.736], [2.492, 7.489, 26.564], [8.757, 8.955, 21.85], [2.492, 3.99, 26.564], [4.935, 7.491, 26.521], [1.06, 0.49, 25.029], [4.638, 7.45, 17.7], [4.646, 5.6, 22.237], [1.06, 3.99, 25.026], [1.07, 1.201, 18.184], [2.492, 0.489, 26.569], [2.209, 3.942, 20.694], [8.897, 5.744, 26.128], [10.437, 2.215, 22.281], [0.642, 4.018, 22.87], [10.19, 3.992, 26.497], [2.281, 7.546, 19.01], [10.188, 0.494, 26.497], [4.935, 3.993, 26.522], [3.237, 4.205, 22.526], [4.893, 2.247, 24.565], [6.14, 0.493, 22.907], [7.157, 0.698, 14.725], [0.204, 9.249, 22.174], [4.764, 2.323, 21.275], [2.175, 2.238, 24.75], [0.586, 6.513, 18.75], [1.059, 7.491, 25.026], [8.896, 9.244, 26.129], [3.726, 8.626, 16.385], [7.419, 5.745, 24.749], [2.605, 6.607, 16.003], [6.1, 4.045, 22.887], [7.75, 7.494, 26.563], [6.304, 3.996, 25.047], [10.145, 9.244, 24.541], [8.582, 2.527, 22.064], [1.975, 2.146, 21.636], [3.683, 5.288, 20.27], [0.592, 0.468, 22.992], [9.458, 9.514, 18.182], [2.915, 1.5, 18.135], [4.987, 10.165, 12.856], [6.992, 1.611, 20.002], [5.689, 3.709, 18.944], [9.842, 0.309, 20.48], [9.548, 3.674, 14.931], [7.519, 8.554, 19.683], [1.896, 3.095, 14.045], [6.017, 2.071, 16.685], [8.866, 5.068, 15.867], [2.436, 5.027, 16.377], [3.352, 3.947, 14.919], [4.284, 8.752, 12.787], [10.233, 1.622, 19.188], [4.978, 10.124, 16.038], [4.42, 9.012, 20.432], [7.901, 7.836, 16.658], [1.81, 1.606, 14.513], [1.796, 9.305, 15.859], [9.051, 9.219, 19.861], [5.54, 2.454, 14.01], [2.768, 3.082, 12.482], [8.196, 6.139, 17.099], [6.038, 2.128, 18.712], [2.783, 2.908, 19.062], [3.34, 2.011, 16.667], [4.97, 3.31, 15.447], [6.741, 5.609, 17.615], [0.138, 7.385, 16.675], [8.602, 5.887, 21.852], [9.521, 9.647, 15.632], [4.654, 1.176, 18.807], [4.246, 5.172, 11.903], [3.909, 4.698, 17.234], [2.91, 9.023, 19.632], [0.386, 8.542, 15.461], [8.977, 2.025, 18.296], [5.473, 7.544, 12.223], [3.859, 8.262, 14.383], [3.016, 9.96, 18.154]]}, "structure_after_r2SCAN": {"cell_angstrom": [10.5, 10.5, 32.0], "elements": "O Si Si Si O O O Si O O O O O O O Si O O Si Si O O Si O O Si O O Si O Si O Si O Si O O O Si O O O O O Si Si O O O Si O O O O Si O O Si O O O O O Si O Si O Si Si Si O O O O Hf O O O Hf Hf O Hf O Hf Hf O O Hf O O O O Hf O O O O Hf Hf O O O Hf O O Hf O O O O Hf O Hf Hf O O Hf Hf Hf O O O O O O O O O Hf O O Hf Hf Hf Hf O O O O Hf O O O O O O V O O O O V O V O O V O V V O O O O O V O O V V O O V O O O O O O O V V O O O O", "tags": "000101011001010100111011011100010111100000010000100101010111101011000101121212111112222212121112122222221121222112121211212212111121221211222111111111111111111111111111111111111111111111", "positions_angstrom": [[7.743, 0.365, 5.765], [9.655, 6.299, 8.384], [7.18, 1.645, 6.64], [8.551, 6.04, 11.202], [1.966, 5.513, 5.967], [2.909, 3.964, 9.929], [10.245, 7.582, 7.599], [1.904, 9.322, 10.56], [3.135, 8.779, 11.44], [6.762, 8.245, 5.57], [7.498, 1.3, 8.218], [1.515, 0.331, 11.086], [8.402, 5.485, 7.733], [7.625, 1.436, 12.181], [0.429, 5.288, 8.305], [6.481, 0.565, 16.015], [3.124, 0.401, 6.991], [3.268, 7.054, 7.729], [10.063, 8.379, 12.287], [3.0, 4.359, 11.471], [6.975, 5.66, 11.177], [9.973, 4.476, 6.013], [5.444, 6.211, 11.286], [0.288, 3.32, 13.267], [5.882, 6.712, 7.558], [0.281, 4.02, 11.779], [9.097, 9.693, 12.313], [7.276, 10.089, 10.322], [1.796, 0.036, 7.861], [5.55, 1.588, 6.441], [4.544, 6.226, 8.316], [0.575, 8.436, 10.996], [3.195, 3.532, 8.408], [9.101, 6.68, 9.826], [8.731, 9.396, 16.806], [3.885, 7.341, 22.354], [6.12, 4.616, 15.364], [1.057, 1.199, 8.756], [6.973, 10.341, 8.767], [4.412, 6.795, 5.431], [4.245, 4.676, 7.934], [9.366, 8.758, 5.579], [4.045, 2.17, 8.516], [8.272, 3.224, 13.998], [7.913, 9.271, 6.16], [8.308, 4.665, 6.336], [7.144, 5.593, 5.532], [2.264, 9.379, 8.907], [1.239, 4.245, 15.237], [2.872, 6.86, 6.152], [5.365, 10.351, 8.409], [4.794, 6.544, 9.851], [7.734, 9.245, 7.808], [0.434, 8.201, 13.664], [6.051, 6.814, 5.946], [0.573, 2.858, 10.72], [7.751, 3.126, 6.31], [8.359, 0.258, 11.342], [7.504, 10.387, 17.069], [6.136, 6.258, 20.41], [9.025, 7.125, 12.296], [1.903, 3.441, 7.396], [9.351, 4.667, 11.5], [0.908, 4.65, 6.873], [1.54, 5.078, 11.771], [7.27, 1.98, 13.655], [0.64, 10.018, 6.89], [0.274, 8.526, 6.399], [4.538, 0.976, 7.559], [0.531, 1.326, 10.266], [1.712, 7.989, 5.761], [9.493, 0.874, 10.378], [6.402, 7.619, 22.751], [2.302, 5.673, 24.615], [6.799, 2.151, 21.92], [10.275, 2.178, 24.408], [1.612, 5.067, 17.728], [2.302, 9.173, 24.618], [3.712, 2.021, 22.629], [10.544, 5.724, 22.27], [10.474, 8.132, 20.024], [4.74, 9.135, 22.389], [9.322, 6.164, 18.493], [3.768, 9.172, 26.015], [6.432, 0.429, 24.913], [7.548, 2.18, 24.616], [5.02, 5.678, 24.431], [6.432, 7.427, 24.914], [9.903, 2.409, 15.822], [5.063, 0.426, 26.388], [0.313, 3.019, 20.038], [7.878, 3.929, 26.432], [7.571, 7.38, 21.225], [1.037, 5.578, 20.471], [2.02, 9.602, 20.653], [7.545, 9.179, 24.618], [3.499, 0.08, 22.757], [3.768, 2.172, 26.015], [9.025, 2.177, 25.996], [10.317, 7.428, 26.363], [7.877, 0.43, 26.431], [10.273, 5.676, 24.408], [3.767, 5.672, 26.013], [5.02, 9.178, 24.432], [0.963, 7.424, 22.748], [5.156, 5.769, 18.627], [2.62, 7.422, 26.431], [8.951, 9.011, 21.701], [2.62, 3.922, 26.431], [5.063, 7.424, 26.388], [1.188, 0.422, 24.896], [4.836, 7.454, 17.581], [4.824, 5.595, 22.099], [1.188, 3.922, 24.893], [1.242, 1.29, 18.002], [2.62, 0.422, 26.436], [2.361, 3.961, 20.574], [9.025, 5.676, 25.996], [10.56, 2.14, 22.096], [0.774, 3.944, 22.726], [10.318, 3.924, 26.364], [2.536, 7.584, 18.955], [10.315, 0.427, 26.364], [5.063, 3.926, 26.389], [3.383, 4.204, 22.382], [5.021, 2.179, 24.432], [6.317, 0.384, 22.77], [7.366, 0.721, 14.667], [0.426, 9.188, 22.039], [4.927, 2.268, 21.188], [2.303, 2.171, 24.617], [0.819, 6.581, 18.705], [1.187, 7.423, 24.893], [9.024, 9.177, 25.996], [3.934, 8.669, 16.304], [7.547, 5.678, 24.616], [2.812, 6.62, 15.907], [6.239, 4.006, 22.76], [7.878, 7.427, 26.43], [6.432, 3.928, 24.914], [10.273, 9.177, 24.408], [8.721, 2.596, 21.901], [2.114, 2.132, 21.46], [3.876, 5.261, 20.13], [0.746, 0.416, 22.856], [9.683, 9.651, 18.106], [3.113, 1.539, 17.995], [5.163, 10.19, 12.742], [7.156, 1.514, 19.939], [5.964, 3.716, 18.889], [10.025, 0.438, 20.379], [9.755, 3.664, 14.922], [7.732, 8.627, 19.54], [2.116, 3.081, 14.024], [6.235, 2.099, 16.62], [9.137, 5.079, 15.872], [2.643, 5.048, 16.3], [3.577, 4.004, 14.792], [4.427, 8.792, 12.696], [10.393, 1.692, 19.013], [5.181, 10.157, 15.951], [4.665, 9.091, 20.302], [8.169, 7.883, 16.599], [2.045, 1.599, 14.51], [2.009, 9.355, 15.731], [9.238, 9.332, 19.78], [5.728, 2.492, 13.998], [2.91, 3.036, 12.428], [8.441, 6.186, 17.058], [6.271, 2.123, 18.64], [2.975, 2.926, 18.932], [3.584, 2.07, 16.541], [5.167, 3.382, 15.433], [6.977, 5.664, 17.551], [0.367, 7.463, 16.638], [8.763, 5.952, 21.665], [9.74, 9.715, 15.567], [4.843, 1.222, 18.693], [4.352, 5.15, 11.893], [4.159, 4.673, 17.1], [3.146, 9.084, 19.528], [0.586, 8.593, 15.396], [9.065, 2.075, 18.203], [5.582, 7.556, 12.144], [4.036, 8.318, 14.296], [3.206, 10.006, 18.03]]}, "notes_on_the_results": {"note": "This is one small cell. Its step scatters from cell to cell by 0.6 to 1.2 V, depending on the layer, so only the mean of many is a prediction. A state's shares are as the DFT code divides it among the atoms, and another division would give other shares. In 27 of the 111 cells in the mean, cutting 3 bonds or fewer would part the two films. The other 84 have a mean shift of −0.61 ± 0.08 V."}, "run_times": ["melt and quench of 2 cells with the learned potential PET-MAD, 64 runs (186 atoms): 2,496 to 8,073 s each on 4 vCPUs (AMD EPYC, Intel Xeon).", "r²SCAN relaxation, 127 runs (186 atoms): 136 to 1,476 s each on 16 vCPUs (AMD EPYC, Intel Xeon).", "HSE06 single point, 4 runs (186 atoms): 783 to 1,793 s each on 16 vCPUs (AMD EPYC, Intel Xeon)."]}